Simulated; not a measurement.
{"formula": "La2Cu3", "space_group": "Cmce", "property": "relaxed structure and formation energy", "method": {"name": "r²SCAN", "program": "dft", "known_error": "On alloys and other crystals with few anions or none in our tests, it missed measured formation enthalpies by 0.05 eV per atom and volumes by 1.5% on average. Its competing phases and elements may have used any of our builds. Put on one zero, their energies agreed within 0.13 meV per atom in nine of ten, but about one magnetic run in fifty ended in another state."}, "notes": ["A learned potential took the relaxation's first steps, and DFT finished it. No distortion of lower symmetry was looked for, except any that an order of spins or orbitals brings, so the crystal may be unstable against one.", "The hull is built from a list of measured and predicted phases of these elements, in the same method. Most of those were relaxed by a learned potential and then loosely by DFT, which in a few left the potential's cell as it was.", "In our tests the cohesive energies of 22 transition metals missed by 0.4 eV per atom on average, and a compound carries its elements' errors in proportion.", "The states at the Fermi level are averaged over about 0.1 eV.", "A label such as Cu1 counts that element's sites, in the structure's order.", "The formation energy is relative to double hcp La and fcc Cu."], "values": {"formation_energy_eV_per_atom": -0.129, "energy_above_hull_meV_per_atom": 52, "cohesive_energy_eV_per_atom": 4.04, "band_gap_eV": 0.0, "states_at_fermi_level_per_eV_per_atom": 0.7, "unenhanced_sommerfeld_coefficient_mJ_per_K2_per_mol_of_atoms": 1.65, "density_g_per_cm3": 7.44, "volume_Å3_per_atom": 20.92, "magnetic_order": "none", "dimensions_of_bonding": 3, "is_polar": false, "nearest_neighbours_Å": {"Cu–Cu": 2.53, "La–Cu": 3.05}, "neighbours": {"La": "10 Cu at 3.05 to 3.65 Å and 5 La (2 at 3.51, 2 at 3.53 and 1 at 3.62 Å)", "Cu1": "4 Cu at 2.59 Å and 8 La (4 at 3.11, 2 at 3.51 and 2 at 3.65 Å) [distorted icosahedron]", "Cu2": "4 Cu (2 at 2.53 and 2 at 2.59 Å) and 6 La (2 at 3.05, 2 at 3.07 and 2 at 3.24 Å)"}, "lowest_mixture_of_other_formulas": [{"formula": "LaCu2", "space_group": "P6/mmm", "share_of_atoms": 0.6, "formation_energy_eV_per_atom": -0.195, "structure_is_from": "the Materials Project"}, {"formula": "LaCu", "space_group": "Pnma", "share_of_atoms": 0.4, "formation_energy_eV_per_atom": -0.162, "structure_is_from": "the Materials Project"}], "energy_above_that_mixture_meV_per_atom": 52}, "structure": {"cell": {"a": 5.056, "b": 10.025, "c": 8.253}, "sites": [["La", "8f", 0, 0.16, 0.3979], ["Cu", "4a", 0, 0, 0], ["Cu", "8e", 0.25, 0.4086, 0.25]], "relaxed_in": "r²SCAN", "before_relaxation": {"source": "a calculated one from the Alexandria database", "space_group": "Cmce", "cell": {"a": 5.147, "b": 9.997, "c": 8.293}, "sites": [["La", "8f", 0, 0.1602, 0.3981], ["Cu", "4a", 0, 0, 0], ["Cu", "8e", 0.25, 0.4083, 0.25]]}}, "notes_on_the_results": {"notes": ["Another structure of this formula, one from Alexandria in space group Cmcm, lies 44 meV per atom below the crystal. That structure has a formation energy of −0.173 eV per atom and 22.5 Å³ per atom, and is listed with 10 atoms in its primitive cell. On its own mesh of k-points, that structure's gap is zero in r²SCAN.", "No lower state came from starting with parallel or opposed spins."]}, "run_times": {"relaxation_and_ground_state": ["The learned potential PET-MAD, first guess at the structure, which DFT may not use (10 atoms): 19 s on 4 vCPUs (AMD EPYC).", "r²SCAN single point, 8 runs (10 atoms): from 14 s (180 k-points, light settings) to 53 s (180 k-points, spin-polarised, light settings) on 4 vCPUs (Intel Xeon), summing to 4.5 min.", "r²SCAN single point, 3 runs (spin-polarised, light settings): from 14 s (10 atoms, 180 k-points) to 24 s (20 atoms, 90 k-points) on 16 vCPUs, summing to 53 s.", "r²SCAN relaxation (10 atoms, 192 k-points, 6 steps): 28 s on 16 vCPUs (Intel Xeon).", "r²SCAN single point with band energies (10 atoms, 240 k-points, bands at 208 k-points): 27 s on 16 vCPUs (Intel Xeon).", "Together these used 48 vCPU-minutes."]}}